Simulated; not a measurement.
{"formula": "IrI2Cl", "space_group": "C2/m", "property": "refractive index and optical absorption", "method": {"name": "r²SCAN+rVV10 by independent particles, moved to HSE06's gap, without excitons, local fields, phonons or spin–orbit coupling", "program": "dft", "known_error": "In our tests on 54 crystals with direct gaps over 1.2 eV, it missed the refractive index measured below the gap by 3% on average, while Abbe numbers were about a quarter too high, and absorption near the edge was often only half the measured."}, "notes": ["Local fields would lower the index and the absorption most for light polarised perpendicular to its layers. In our tests on four layered semiconductors, that index less the one within the layers was 0.2 to 0.6 too high, so a large birefringence may be half the real one, and a small one many times too small or of the wrong sign. If p, d or f levels of Ir and I form a band edge, spin–orbit coupling mixes them, which can brighten a weak or forbidden transition, though not one that parity forbids, and can shrink the spread between polarisations.", "The onsets share the error of HSE06's gap. We have no test on such crystals, and in our tests on nine compounds of Pd, Pt or Ir without moments, none an oxide, fluoride or chloride, HSE06 missed the measured gap by 0.3 eV on average, either way.", "Coordinates of k are in the reciprocal axes of the conventional cell.", "The remaining notes are on the crystal's structure and ground state.", "In our tests on compounds of Rh, Ir, Pd, Pt or Au with oxygen or a halogen, the gap in r²SCAN+rVV10 was typically 30 to 50% narrower than HSE06's, which may itself be too wide."], "structure": {"cell": {"a": 6.719, "b": 11.167, "c": 6.713, "beta": 108.14}, "sites": [["Ir", "4g", 0, 0.1611, 0], ["I", "8j", 0.2437, 0.3261, 0.2325], ["Cl", "4i", 0.1987, 0, 0.2074]], "relaxed_in": "r²SCAN+rVV10", "starting_structure": "a calculated one, made by putting other elements into a structure from the Materials Project or the Crystallography Open Database and relaxing it with the learned potential PET-OMat"}, "values": {"refractive_index_at_long_wavelengths": 2.49, "electronic_permittivity": 6.18, "refractive_index_at_589_nm": 2.71, "refractive_index_at_589_nm_by_polarisation": {"at 40° from c": 2.46, "along b": 2.7, "at 22° from a": 2.95}, "birefringence_at_long_wavelengths": 0.357, "birefringence_at_589_nm": 0.49, "abbe_number": null, "onset_of_direct_absorption_at_1_per_μm_eV": 2.72, "onset_above_band_gap_eV": 0.44, "onset_of_direct_absorption_at_10_per_μm_eV": 2.97, "direct_absorption_at_589_nm_per_μm": 0, "efficiency_of_an_ideal_solar_cell_0.5_μm_thick_by_direct_absorption_percent": 8.5}, "ground_state": {"method": "r²SCAN+rVV10", "program": "dft", "energy_above_hull_meV_per_atom": 18, "magnetic_order": "none"}, "notes_on_the_results": {"notes": ["Every transition is moved up by 0.92 eV, which makes the least direct gap 2.37 eV, as in HSE06. The band gap in HSE06 is 2.28 eV, and without phonons nothing is absorbed between the two.", "The transition across r²SCAN+rVV10's least direct gap, at the zone-boundary point k = (0, 1, 0.5), is forbidden or nearly so: its Kane energy 2|p|²/m is under 0.01 eV. The first transition at that point whose mean Kane energy is 1 eV or more lies 1.69 eV higher.", "Direct absorption that is under 1 per μm, but can still matter in a thick piece, begins at the least direct gap of 2.37 eV.", "Some polarisation reaches 1 per μm at 2.54 eV, and at 2.78 eV all of them do, a spread of 0.24 eV. The first polarisation lies along b and the last at 15° from c, 90° apart. In between, the strongest absorption falls back to 1.3 per μm, at 2.65 eV.", "Up to 9 eV, the mean ε₂, smoothed by 0.1 eV, has peaks of 6.9 at 4.4 eV, 6.3 at 5.0 eV and 5.9 at 8.0 eV.", "The mean index rises by 0.2667 from 656 to 486 nm, for an Abbe number of 6.4, which doesn't count, since the crystal absorbs at or near those wavelengths.", "Sunlight (AM1.5G) offers 9.3 mA/cm² above the band gap of 2.28 eV, of which a film 500 nm thick on a mirror, with no reflection at its front, absorbs 4.7 by direct transitions. With only the radiative loss of a perfect absorber with that gap, a film's efficiency would be 8.5%."]}, "run_times": {"this_property": ["HSE06 single point with band energies (8 atoms, 4×4×4 k-mesh, bands at 3 k-points): 17 s on 16 vCPUs (AMD EPYC).", "r²SCAN+rVV10 single point with independent-particle optics (8 atoms, 84 k-points, 111 bands, k·p interpolation between the k-points): 46 s on 4 vCPUs (AMD EPYC).", "r²SCAN+rVV10 single point with independent-particle optics (8 atoms, 84 k-points, 1 k-point for the optics, 24 empty bands): 19 s on 4 vCPUs (AMD EPYC).", "Together these used 8.9 vCPU-minutes."]}}